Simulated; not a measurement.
{"material": "amorphous Zr₃₉Hf₃₁La₃₀ oxide", "family": "amorphous high-κ oxides", "design": {"base": "Zr", "second": "La", "second_percent": 30, "third": "Hf", "third_percent": 31, "fourth": null, "fourth_percent": 0, "nitrogen": 0}, "nominal_atomic_percent": {"Hf": 10.88, "La": 10.53, "O": 64.91, "Zr": 13.68}, "method": "The learned potential PET-MAD-S 1.6 cooled 6 melts of about 99 atoms (starting temperature 4300 to 4500 K) at 94 to 300 K/ps, with its pressure corrected to DFT's, to 45% of their starting temperature, and then to 300 K in a few ps. r²SCAN+rVV10 then relaxed each glass's atoms and volume at 0 K. Springs kept the hot anions from pairing. So fast a quench leaves more disorder than a real glass has, and the composition may really crystallise or unmix. VASP then calculated the cells in r²SCAN+rVV10 at one k-point, without spin. A cell counts as relaxed if no force is over 0.15 eV/Å. A learned potential proposes how the ions follow a strain or a field, and directions in which it slides are pinned. That can leave one cell's modulus a fifth too high. The moduli are Voigt's averages, an upper bound. Neighbours are counted within 1.32 times the cation's usual distance to its three nearest anions, and their means are over the cations. The mean bond length averages each kind of bond's median. The formation energy is from the elements' crystals and molecules, whose runs had their own cutoff and k-meshes, with no correction. The electrons' responses are plain r²SCAN's. The spectrum is of independent electrons on a finer mesh, with the empty bands raised by HSE06's shift. Tauc's line is fitted where α is 30,000 to 200,000 per cm, and no gap is given where it ends well below the cells' lowest transitions. The index is at 633 nm, from ε∞ in a finite field, with that spectrum's dispersion.", "check_against_measurements": {"summary": "Against measurements on dense films and bulk glasses of oxides and oxynitrides, this method's mean error, and its root-mean-square error in a change, were: density 1% low and 5% (45 cases); Young's modulus 18% low and 21% (29 cases); index 1% high and 3% (34 cases); dielectric constant κ 3% low and 37% (76 cases); Tauc gap 13% low and 23% (31 cases, and 1 with no value). Over amorphous materials of all sorts, they were 1% high and 2% for 50 bond lengths, and 1% high and 13% for 53 coordination numbers. No formation energy or thermal conductivity was compared.", "properties": {"density": {"bar": "met", "least_change_taken_as_resolved": "12%"}, "Young's modulus": {"bar": "missed, with an error in a change of 21% (23% among films), against a bar of 11% and 64% for predicting no change", "least_change_taken_as_resolved": "26%"}, "refractive index": {"bar": "missed, with an error in a change of 4.1% among films, against a bar of 3.5% and 19% for predicting no change", "least_change_taken_as_resolved": "7%"}, "dielectric constant κ": {"bar": "missed, with an error in a change of 37% (45% among films), against a bar of 15% and 90% for predicting no change", "least_change_taken_as_resolved": "57%"}, "Tauc gap": {"bar": "missed, with an error in a change of 23%, against a bar of 9% and 39% for predicting no change", "least_change_taken_as_resolved": "26%"}, "mean bond length": {"bar": "missed, with an error in a change of 2.7% among films, against a bar of 2% and 22% for predicting no change", "least_change_taken_as_resolved": "4%"}, "mean coordination number": {"bar": "missed, with an error in a change of 13% (15% among films), against a bar of 10% and 69% for predicting no change", "least_change_taken_as_resolved": "17%"}}}, "known_limit": "In the comparison with measurements, five of nine films with much La or Zr had a calculated κ of 1.6 to 1.8 times the measured one, though two of LaLuO₃ had a third too little. So a rise in κ that comes from adding either may not be real.", "density_g_per_cm3": {"mean": 7.013, "standard_error": 0.113, "cells": 6}, "youngs_modulus_gpa": {"mean": 132.028, "standard_error": 10.037, "cells": 6}, "refractive_index": {"mean": 2.144, "standard_error": 0.019, "cells": 4}, "static_dielectric_constant": {"mean": 26.349, "standard_error": 0.539, "cells": 4}, "tauc_gap_ev": {"mean": 5.209, "standard_error": 0.025, "cells": 4}, "mean_coordination": {"mean": 6.718, "standard_error": 0.139, "cells": 6}, "mean_bond_length_angstrom": {"mean": 2.251, "standard_error": 0.008, "cells": 6}, "formation_energy_ev_per_atom": {"mean": -3.741, "standard_error": 0.009, "cells": 6}, "reuss_lower_bound_on_youngs_modulus_gpa": 119.068, "neighbours": {"Hf": {"O": {"number": 6.4, "median_distance_angstrom": 2.108}}, "La": {"O": {"number": 7.645, "median_distance_angstrom": 2.515}}, "O": {"Hf": {"number": 1.075, "median_distance_angstrom": 2.108}, "La": {"number": 1.225, "median_distance_angstrom": 2.515}, "Zr": {"number": 1.328, "median_distance_angstrom": 2.122}}, "Zr": {"O": {"number": 6.268, "median_distance_angstrom": 2.122}}}, "spectrum": {"note": "Near and below the gap it includes the defect states that so fast a quench leaves.", "photon_energy_ev": [4.2, 4.7, 5.2, 5.7, 6.2, 6.7, 7.2, 7.7, 8.2], "epsilon_2": [0.0, 0.0, 0.036, 0.407, 1.485, 3.19, 4.707, 5.327, 5.475]}, "notes_on_the_results": {"remarks": ["1 of the 6 melts showed Bragg peaks at first, and ended amorphous only when cooled again, faster.", "HSE06's highest filled and lowest empty levels at Γ, which may be a defect's, lie 5.14, 5.15, 4.92, 5.10 eV apart in the cells. It puts the six levels on each side of the gap 1.13 eV further apart, on average, than r²SCAN does.", "Tauc's line is fitted to the cells' mean r²SCAN spectrum of independent electrons, raised by that much, where α is 30,000 to 200,000 cm⁻¹. α first reaches 10,000 cm⁻¹ at 5.40 eV and 100,000 cm⁻¹ at 6.00 eV.", "The cells' own indices are 2.167, 2.175, 2.140, 2.093, and those cells' mean density is 7.119 g/cm³."]}, "run_times": ["melt and quench on the learned potential PET-MAD-S 1.6 (with VASP's single points, to correct its pressure), 6 runs (97 to 102 atoms): 5,478 to 17,186 s each on 4 vCPUs (AMD EPYC, Intel Xeon).", "r²SCAN+rVV10 relaxation in VASP, 6 runs (97 to 102 atoms): 430 to 1,574 s each on 16 vCPUs (AMD EPYC, Intel Xeon).", "r²SCAN response to a field in VASP, 4 runs (97 to 102 atoms): 2,473 to 4,144 s each on 16 vCPUs (AMD EPYC).", "r²SCAN+rVV10 force constants in VASP, 4 runs (97 to 102 atoms): 891 to 1,484 s each on 16 vCPUs (AMD EPYC, Intel Xeon).", "r²SCAN+rVV10 elastic constants in VASP, 6 runs (97 to 102 atoms): 1,375 to 2,699 s each on 16 vCPUs (AMD EPYC, Intel Xeon).", "HSE06 levels in VASP, 4 runs (97 to 102 atoms): 294 to 452 s each on 16 vCPUs (AMD EPYC, Intel Xeon).", "r²SCAN optical spectrum in VASP, 4 runs (97 to 102 atoms): 981 to 1,439 s each on 16 vCPUs (AMD EPYC)."]}